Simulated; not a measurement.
{"formula": "CH3LaO7S", "space_group": "P4_3", "property": "electronic permittivity and Born charges", "method": {"name": "HSE06 perturbation theory, with the ions held, on the structure from r²SCAN+rVV10", "program": "dft", "known_error": "In our tests of HSE06 on 19 crystals without moments, the electronic permittivity was typically 2% from the measured one, and at worst 35% too low, but no tested crystal was molecular or hydrogen-bonded."}, "notes": ["The indices and the reflectance, at normal incidence, hold well below the gap and above the vibrations, and the polarisability is by Clausius and Mossotti's relation. A single permittivity is a mean over directions, and the single index and the reflectance follow from the mean electronic permittivity. The principal indices are listed lowest first, and the birefringence is their spread.", "Tensors have x along a and y in the plane of a and b, and a Born tensor is that of the atom at its site's listed position, with a row for each direction of the field. An element's sites are numbered in the structure's order.", "The structure's stability wasn't tested in HSE06.", "The remaining notes are on the crystal's structure and ground state.", "The gap in r²SCAN+rVV10 is typically 20 to 30% too narrow, by our tests."], "structure": {"cell": {"a": 6.938, "c": 11.735}, "sites": [["La", "4a", 0.104, 0.3474, 0], ["H", "4a", -0.0042, 0.8268, 0.9583], ["H", "4a", 0.1768, 0.589, 0.7733], ["H", "4a", 0.3738, 0.5299, 0.8225], ["C", "4a", 0.0829, 0.8363, 0.0361], ["S", "4a", 0.2605, 0.3828, 0.3101], ["O", "4a", 0.0011, 0.8656, 0.3211], ["O", "4a", 0.1348, 0.4685, 0.3971], ["O", "4a", 0.1445, 0.3124, 0.2129], ["O", "4a", 0.1275, 0.6854, 0.0888], ["O", "4a", 0.2161, 0.6369, 0.6096], ["O", "4a", 0.24, 0.5548, 0.8443], ["O", "4a", 0.399, 0.5326, 0.2713]], "relaxed_in": "r²SCAN+rVV10", "starting_structure": "a measured one from the Crystallography Open Database"}, "values": {"electronic_permittivity": 2.7, "refractive_index": 1.64, "principal_refractive_indices": [1.63, 1.648, 1.648], "birefringence": 0.018, "reflectance_below_the_gap": 0.059, "electronic_polarisability_Å3_per_formula_unit": 12.2, "electronic_permittivity_tensor": [[2.72, 0, 0], [0, 2.72, 0], [0, 0, 2.66]], "born_charges_e": [{"site": "La", "mean": 4.26, "tensor": [[4.26, -0.15, 0.05], [-0.21, 4.24, -0.15], [0.27, -0.32, 4.27]]}, {"site": "H1", "mean": 0.08, "tensor": [[0.12, 0.04, -0.09], [0.02, 0.13, 0.02], [-0.06, 0.04, 0]]}, {"site": "H2", "mean": 0.55, "tensor": [[0.48, -0.03, -0.04], [-0.05, 0.4, -0.19], [0.07, -0.1, 0.76]]}, {"site": "H3", "mean": 0.62, "tensor": [[1.12, -0.13, -0.18], [-0.02, 0.36, -0.02], [-0.17, 0.02, 0.37]]}, {"site": "C", "mean": 1.57, "tensor": [[0.61, 0.1, 0.36], [0.1, 3.15, -0.18], [0.35, -0.03, 0.95]]}, {"site": "S", "mean": 3.9, "tensor": [[3.69, 0.01, -0.34], [0.05, 4.08, 0.13], [-0.06, 0.45, 3.92]]}, {"site": "O1", "mean": -1.59, "tensor": [[-2.78, 0.39, -0.29], [0.07, -0.84, 0.37], [0.11, 0.3, -1.14]]}, {"site": "O2", "mean": -1.74, "tensor": [[-1.85, 0.58, 0.89], [0.61, -1.5, -0.66], [0.94, -0.7, -1.88]]}, {"site": "O3", "mean": -1.69, "tensor": [[-1.35, -0.13, -0.56], [-0.19, -1.27, -0.4], [-0.64, -0.34, -2.46]]}, {"site": "O4", "mean": -1.48, "tensor": [[-0.75, -0.05, -0.26], [0.27, -2.6, 0.37], [-0.32, -0.11, -1.09]]}, {"site": "O5", "mean": -1.65, "tensor": [[-2.35, -0.43, 0.17], [-0.53, -1.18, 0.21], [0.11, 0.17, -1.43]]}, {"site": "O6", "mean": -1.12, "tensor": [[-1.23, -0.07, 0.27], [-0.02, -0.96, 0.32], [0.12, 0.28, -1.18]]}, {"site": "O7", "mean": -1.69, "tensor": [[-1.73, -0.54, 0.18], [-0.51, -2.25, 0.31], [0.11, 0.28, -1.08]]}]}, "ground_state": {"method": "r²SCAN+rVV10", "program": "dft", "energy_above_hull_meV_per_atom": 29, "magnetic_order": "none"}, "run_times": {"this_property": ["HSE06 single point (52 atoms, 8 k-points): 40 s on 16 vCPUs (Intel Xeon).", "HSE06 DFPT permittivity and Born charges with their ground state (52 atoms, 8 k-points, further k-points of its own for the field's response): 2.0 min on 32 vCPUs (Intel Xeon).", "Together these used 75 vCPU-minutes."]}}